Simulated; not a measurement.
{"formula": "BiI2F", "space_group": "Immm", "property": "refractive index and optical absorption", "method": {"name": "r²SCAN with spin–orbit coupling, by independent particles, with the shift that would give HSE06's gap without the coupling, and without excitons, local fields or phonons", "program": "dft", "known_error": "In our tests it missed 15 measured gaps of compounds of Tl, Pb or Bi by 0.4 eV on average, mostly too low, and eight refractive indices were 4% too high."}, "notes": ["Each transition is smeared by 0.1 eV, which limits how well an onset is placed.", "Local fields would lower the index and the absorption most for light polarised perpendicular to its layers. In our tests on four layered semiconductors, that index less the one within the layers was 0.2 to 0.6 too high, so a large birefringence may be half the real one, and a small one many times too small or of the wrong sign.", "The remaining notes are on the crystal's structure and ground state.", "Without spin–orbit coupling, the gap in r²SCAN+rVV10 of a compound of Pb, Bi or Po can be far wider than the real one, as it is in PbTe and Bi₂Te₃.", "With spin–orbit coupling a gap in r²SCAN+rVV10 is usually too narrow, so it needn't be nearer the real one than the gap without."], "values": {"refractive_index_at_long_wavelengths": 2.58, "electronic_permittivity": 6.68, "refractive_index_at_589_nm": 3.35, "refractive_index_at_589_nm_by_polarisation": {"along a": 4.12, "along b": 2.08, "along c": 3.51}, "birefringence_at_long_wavelengths": 1.012, "birefringence_at_589_nm": 2.035, "abbe_number": null, "onset_of_direct_absorption_at_1_per_μm_eV": 2.15, "onset_above_band_gap_eV": 0.12, "onset_of_direct_absorption_at_10_per_μm_eV": 2.27, "direct_absorption_at_589_nm_per_μm": 0, "efficiency_of_an_ideal_solar_cell_0.5_μm_thick_by_direct_absorption_percent": 18.4}, "structure": {"cell": {"a": 4.351, "b": 4.523, "c": 14.307}, "sites": [["Bi", "2a", 0, 0, 0], ["I", "4j", 0.5, 0, 0.1532], ["F", "2d", 0.5, 0, 0.5]], "relaxed_in": "r²SCAN+rVV10", "starting_structure": "a calculated one from the Alexandria database"}, "ground_state": {"method": "r²SCAN+rVV10", "program": "dft", "energy_above_hull_meV_per_atom": 74, "magnetic_order": "none"}, "notes_on_the_results": {"notes": ["Every transition is moved up by 0.38 eV, which without the coupling would make the least direct gap 3.13 eV, as in HSE06. The coupling narrows r²SCAN's least direct gap by 0.99 eV, to 1.77 eV, which the shift makes 2.15 eV. It narrows r²SCAN's band gap by 0.99 eV, and the same change turns the 3.02 eV in HSE06 into 2.03 eV.", "The polarisations' onsets lie close together: their spread, from where one reaches 1 per μm to where all do, is 0.05 eV.", "Up to 9 eV, the mean ε₂, smoothed by 0.1 eV, has peaks of 9.7 at 2.9 eV and 7.0 at 4.4 eV.", "The mean index rises by 0.3787 from 656 to 486 nm, for an Abbe number of 6.2, which doesn't count, since the crystal absorbs at or near those wavelengths.", "Sunlight (AM1.5G) offers 13.9 mA/cm² above the band gap of 2.03 eV, of which a film 500 nm thick on a mirror, with no reflection at its front, absorbs 11.6 by direct transitions. With only the radiative loss of a perfect absorber with that gap, a film's efficiency would be 18.4%.", "Without the coupling, by the same functional and shift, absorption would reach 1 per μm at 3.13 eV, which is 0.11 eV above its band gap of 3.02 eV; the spread between polarisations would be 0.22 eV; the index at 589 nm would be 2.67; the Abbe number would be 7.2; a film's efficiency would be 3.0%."]}, "run_times": {"this_property": ["r²SCAN single point, 2 runs (4 atoms): 7 s (64 k-points) and 12 s (288 k-points) on 4 vCPUs (Intel Xeon).", "r²SCAN single point with band energies, 4 runs (4 atoms, 64 k-points): from 7 s (bands at 7 k-points) to 15 s (bands at 94 k-points) on 4 vCPUs (Intel Xeon), summing to 43 s.", "HSE06 single point with band energies (4 atoms, 64 k-points, bands at 9 k-points): 14 s on 16 vCPUs (Intel Xeon).", "r²SCAN+SOC single point with band energies (4 atoms, 64 k-points, with a search for the band edges over many further k-points): 8 s on 16 vCPUs (Intel Xeon).", "r²SCAN+SOC single point with independent-particle optics (4 atoms, 147 k-points, 9,408-point k-mesh for the optics, 106 bands): 6.9 min on 16 vCPUs (Intel Xeon).", "r²SCAN single point with independent-particle optics (4 atoms, 147 k-points, 9,408-point k-mesh for the optics, 53 bands): 55 s on 16 vCPUs (Intel Xeon).", "r²SCAN single point with independent-particle optics (4 atoms, 144 k-points, 53 bands, k·p interpolation between the k-points): 43 s on 4 vCPUs (Intel Xeon).", "Together these used 2.3 vCPU-hours."]}}